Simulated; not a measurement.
{"property": "formation energy and charge levels of a defect in a 2D semiconductor or insulator", "host": "monolayer WS₂ (2H) under 2% biaxial compression", "formula": "WS2", "defect": "Cl on a site of S", "symbol": "Cl_S", "series": ["Atoms on a site of S, in monolayer WS₂ under 2% biaxial compression, with what is put in changing", "Cl_S in monolayer WS₂, with the biaxial strain changing"], "method": "Plane-wave PAW DFT in our DFT code, on a free-standing monolayer that repeats only in its plane, with no symmetry and no vibrations. r²SCAN+rVV10 made 55 rough relaxations in a cell of 48 sites at one k-point, from different sites, remade bonds, random moves and net spins, and from the lowest neutral shapes among 120 relaxations in the learned potential PET-MAD and in another. r²SCAN+rVV10 relaxed the lowest few at each charge in the main cell of 108 sites at Γ, and HSE06, which has no dispersion here, relaxed the lowest few of those, and each charge's shape at the next. r²SCAN+rVV10 also tried HSE06's lowest. rev-vdW-DF2 relaxed only r²SCAN+rVV10's lowest, or failing that HSE06's. Each of these three functionals has its own lattice, which is strained and held. Forces were brought under 0.025 eV/Å. The charges from −2 to +2 were tried. The screened hybrid is a single point on HSE06's structure. It is r²SCAN with a share of exact exchange that follows the sheet's calculated screening, from 7% at short range to 100% at long range. Spin–orbit coupling is only in the values that name it, which are single points with any moment along the normal. Each listed charge's lowest state in the main cell was tested by our DFT code's search for lower electronic states. A charged cell is corrected to a lone defect by our own form of the dielectric-slab correction (after Komsa and others, Phys. Rev. X 4, 031044), with r²SCAN+rVV10's static polarisabilities and the far atoms' potentials.", "lab_check_and_known_error": "This kind missed its lab check for levels, sites and ionisation energies, and passed it for the type of doping. The levels were measured by tunnelling in Mo and W dichalcogenides on substrates, while these sheets are free, and are themselves uncertain by 0.1 to 0.35 eV. With spin–orbit shifts added, HSE06's one-electron levels missed 21 measured depths by 0.30 eV on average (14% of the gap, against a mark of 10%), mostly by being shallower, and ordered 87% of clearly different pairs rightly. Its charge transition levels missed 12 by 0.29 eV (15%), the screened hybrid's by 0.27 (14%), and both ordered only 55% rightly. HSE06 had the measured type of doping in 24 of 26 cases, and the site, shape or spin in 10 of 14, some of them measured on thicker crystals, and two hosts' ionisation energies missed by 3% on average. Before doubtful measurements were set aside those were 25 of 29, 10 of 15 and, for three hosts, 6%. No formation energy was checked against a measurement. In r²SCAN+rVV10, and mostly in Mo and W dichalcogenides, a cell about twice as large moved formation energies and levels by 0.02 eV on average (under 1% of the mean energy or gap), though a shallow carrier's can move by 0.2. In that functional VASP repeated 49 formation energies to 0.02 eV on average (0.7% of their mean size), and 99 levels to under 0.01 eV (0.3% of the gap). In 59 cases from across this kind, a search with three times the starts found an HSE06 state that was over 0.1 eV lower (4% of a typical gap) at 10 of 195 charges, by up to 0.85 eV, though at none in a Mo or W dichalcogenide.", "definitions": "A defect counts as named while its guests stay near their sites and no other atom leaves its own by most of a bond. Other defects of the same atoms, such as swaps, weren't searched in full. Charge transition levels are thermodynamic, between the lowest shapes and spins found at each charge, and include the weakly screened energy of charging a sheet in vacuum. Of the band gaps, only the screened hybrid's and G₀W₀'s have that energy too, so a level just beyond another method's edge (a negative depth) can be inside a free sheet's gap. The screened hybrid's depths can be a few tenths of an eV too large, as its gap is mostly wider than G₀W₀'s and lacks spin–orbit coupling. A substrate or a dielectric would narrow the gap, and make donors and acceptors shallower. A carrier spreads over the cell if its mean weight on the outer half of the atoms is over 60% of that on all. A charge that is only such a carrier isn't counted, and a method that doesn't hold a charge has no value for its levels. A defect that is positive at mid-gap acts as a donor, and one that is negative as an acceptor, while a neutral one may still be a deep trap. There two charges are given where a level lies within 0.1 eV, and a neutral defect's spread carrier counts as given up. The screening length is 2π times the in-plane polarisability. One-electron levels are Kohn–Sham eigenvalues above that method's valence band, aligned by the far atoms with no charge correction. They're among the ten bands on either side of the last filled one, less those that spread over the cell. Without spin or spin–orbit coupling each holds two electrons. HSE06's solid reservoirs have r²SCAN+rVV10's cells, which are scaled to its own minimum unless they hold layers, chains or molecules. In a limit that is rich in one of the host's elements, the monolayer sets the other's, and no further compound is considered. A method in which the monolayer is unstable against its elements has no such limits. Heights count from the bent sheet, and nearest atoms are in Å from the defect's middle, with z along the normal. Moments are Hirshfeld's. A small v is a vacancy.", "notes": ["At the charge +2, r²SCAN+rVV10 didn't hold a further hole at the defect.", "In HSE06 the level to the charge -2 lies well inside the conduction band, and isn't listed."], "host_values": {"lattice_constants_Å": {"HSE06": [3.096], "r²SCAN+rVV10": [3.107], "rev-vdW-DF2": [3.11]}, "bonds_in_HSE06_Å": {"W–S": [2.39]}, "band_gap_eV": {"HSE06": 2.55, "screened hybrid": 3.12, "r²SCAN+rVV10": 2.11, "rev-vdW-DF2": 1.87, "r²SCAN+rVV10 with spin–orbit coupling": 1.76}, "valence_band_from_the_vacuum_eV": {"HSE06": -6.03, "screened hybrid": -6.36, "r²SCAN+rVV10": -5.87, "rev-vdW-DF2": -5.84, "r²SCAN+rVV10 with spin–orbit coupling": -5.65}, "static_screening_length_in_r²SCAN+rVV10_Å": 36.9, "formation_energy_eV_per_formula_unit": {"HSE06": -2.7, "r²SCAN+rVV10": -2.5, "rev-vdW-DF2": -2.45}}, "formation_energy_when_neutral_eV": {"from Cl₂ gas and α-S": {"HSE06": 1.85, "r²SCAN+rVV10": 1.51, "rev-vdW-DF2": 1.52}, "on the two limits": "They are lower bounds, since a guest's own compounds with the host's elements may form first, which can raise them by several eV.", "W-rich, with Cl from Cl₂ gas": {"HSE06": 0.5, "r²SCAN+rVV10": 0.25, "rev-vdW-DF2": 0.3}, "S-rich, with Cl from Cl₂ gas": {"HSE06": 1.85, "r²SCAN+rVV10": 1.51, "rev-vdW-DF2": 1.52}}, "charge_with_the_Fermi_level_at_mid_gap": {"HSE06": "+1", "screened hybrid": "+1", "r²SCAN+rVV10": "+1", "rev-vdW-DF2": "+1"}, "charges_stable_within_the_gap": {"HSE06": [1, 0, -1], "screened hybrid": [1, 0, -1]}, "charge_transition_levels": [{"transition": "(+1/0)", "from_the_vacuum_eV": {"HSE06": -4.5, "screened hybrid": -4.54, "r²SCAN+rVV10": -4.55, "rev-vdW-DF2": -4.66, "r²SCAN+rVV10 with spin–orbit coupling": -4.57}, "above_the_valence_band_eV": {"HSE06": 1.54, "screened hybrid": 1.82, "r²SCAN+rVV10": 1.31, "rev-vdW-DF2": 1.19, "r²SCAN+rVV10 with spin–orbit coupling": 1.08}, "below_the_conduction_band_eV": {"HSE06": 1.01, "screened hybrid": 1.3, "r²SCAN+rVV10": 0.79, "rev-vdW-DF2": 0.69, "r²SCAN+rVV10 with spin–orbit coupling": 0.68}}, {"transition": "(0/-1)", "from_the_vacuum_eV": {"HSE06": -3.73, "screened hybrid": -3.79, "r²SCAN+rVV10": -3.85, "rev-vdW-DF2": -4.06, "r²SCAN+rVV10 with spin–orbit coupling": -3.86}, "above_the_valence_band_eV": {"HSE06": 2.3, "screened hybrid": 2.56, "r²SCAN+rVV10": 2.02, "rev-vdW-DF2": 1.79, "r²SCAN+rVV10 with spin–orbit coupling": 1.79}, "below_the_conduction_band_eV": {"HSE06": 0.25, "screened hybrid": 0.56, "r²SCAN+rVV10": 0.09, "rev-vdW-DF2": 0.09, "r²SCAN+rVV10 with spin–orbit coupling": -0.03}}], "agreement_of_the_methods": "HSE06, r²SCAN+rVV10 and rev-vdW-DF2 agree on the sign of the formation energy from the elements, and span 0.34 eV, or 18% of the largest. HSE06, screened hybrid, r²SCAN+rVV10 and rev-vdW-DF2 agree on its charge at mid-gap. From the vacuum, the 4 functionals' (+1/0) levels span 0.16 eV, or 6% of HSE06's gap. From the vacuum, the 4 functionals' (0/-1) levels span 0.33 eV, or 13% of HSE06's gap.", "states": [{"charge": 1, "method": "HSE06", "net_spin_μB": 0, "structure": "One Cl lies 0.07 Å outwards from a site of S, with 3 W at 2.44 Å.", "Bader_charges_e": ["Cl -0.52"], "one_electron_levels_in_the_gap_eV": {"HSE06": ["2.27 (×2): empty, 53% on W, 40% on S, 7% on Cl", "2.37: empty, 50% on W, 45% on S, 5% on Cl"], "r²SCAN+rVV10 with spin–orbit coupling": ["1.48 (×2): empty", "1.59 (×2): empty"]}, "charge_correction_eV": 0.83, "nearest_atoms": ["Cl 0.00 0.00 1.67", "W 0.00 -1.81 0.02", "W -1.57 0.90 0.02", "W 1.56 0.90 0.02", "S 0.00 0.00 -1.53", "S -1.56 2.69 1.60", "S 1.55 -2.69 1.60", "S 3.11 0.00 1.60", "S 1.56 2.69 1.60", "S -3.11 0.00 1.60", "S -1.56 -2.69 1.60"]}, {"charge": 0, "method": "HSE06", "net_spin_μB": 1, "structure": "One Cl lies 0.27 Å outwards and 0.18 Å sideways from a site of S, with 3 W at 2.48 (×2) and 2.82 Å.", "largest_moments_μB": ["W 0.55", "Cl 0.11", "W 0.06", "W 0.06"], "Bader_charges_e": ["Cl -0.55"], "one_electron_levels_in_the_gap_eV": {"HSE06": ["1.24: up, filled, 59% on W, 29% on S, 13% on Cl", "2.43: up, empty, 51% on W, 44% on S", "2.36: down, empty, 53% on W, 41% on S, 6% on Cl"], "r²SCAN+rVV10 with spin–orbit coupling": ["1.16: filled", "1.64 (×2): empty"]}, "nearest_atoms": ["Cl 0.00 0.00 1.87", "W 0.15 -1.69 0.07", "W -1.39 0.97 0.07", "W 1.75 1.01 -0.10", "S -2.97 0.09 1.62", "S -1.41 -2.62 1.62", "S 1.72 2.74 1.55", "S 3.24 0.12 1.55", "S 0.14 0.08 -1.53", "S -1.38 2.79 1.61", "S 1.73 -2.59 1.61"]}, {"charge": -1, "method": "HSE06", "net_spin_μB": 0, "structure": "One Cl lies 0.59 Å outwards and 0.33 Å sideways from a site of S, with 3 W at 2.58 (×2) and 3.15 Å.", "Bader_charges_e": ["Cl -0.56"], "one_electron_levels_in_the_gap_eV": {"HSE06": ["1.31: filled, 59% on W, 31% on S, 10% on Cl", "2.40: empty, 53% on W, 44% on S"], "r²SCAN+rVV10 with spin–orbit coupling": ["1.01 (×2): filled", "1.65 (×2): empty"]}, "charge_correction_eV": 0.83, "nearest_atoms": ["Cl 0.00 0.00 2.18", "W 0.30 -1.51 0.10", "W -1.16 1.01 0.10", "W 1.82 1.05 -0.16", "S -2.83 0.17 1.62", "S -1.26 -2.54 1.62", "S 3.32 0.20 1.51", "S 1.84 2.77 1.51", "S -1.22 2.85 1.61", "S 1.86 -2.49 1.61", "S 0.25 0.14 -1.62"], "next_states_found": [{"higher_by_eV": {"HSE06": 0.08}, "net_spin_μB": 0, "structure": "One Cl lies 0.80 Å outwards and 0.38 Å sideways from a site of S, with 3 W at 2.59 and 3.12 (×2) Å."}, {"higher_by_eV": {"HSE06": 0.22}, "net_spin_μB": 2, "structure": "One Cl lies 0.56 Å outwards and 0.21 Å sideways from a site of S, with 3 W at 2.53 and 2.93 (×2) Å."}]}], "run_times": ["r²SCAN+rVV10 single point in our DFT code (48 atoms): 15 s on 4 vCPUs (AMD EPYC).", "r²SCAN+rVV10 rough relaxations of the search, up to eight in turn, in our DFT code, 16 runs (48 atoms): 21 to 5,987 s each on 4 vCPUs (AMD EPYC, Intel Xeon).", "relaxations with a learned potential, and not DFT (48 atoms): 2 s on one shared H100.", "relaxations with the learned potential PET-MAD, and not DFT (48 atoms): 91 s on 16 vCPUs (AMD EPYC).", "r²SCAN+rVV10 single point in our DFT code, 6 runs (108 atoms): 30 to 143 s each on 16 vCPUs (AMD EPYC, Intel Xeon).", "r²SCAN+rVV10 relaxation in our DFT code, 9 runs (108 atoms): 62 to 1,966 s each on 16 vCPUs (AMD EPYC, AMD EPYC 9755, Intel Xeon).", "HSE06 single point in our DFT code (108 atoms): 9 s on one H200.", "HSE06 relaxation in our DFT code, 12 runs (108 atoms): 11 to 132 s each on one H100.", "HSE06 search for a lower electronic state in our DFT code, 5 runs (108 atoms): 28 to 39 s each on one H100.", "r²SCAN+rVV10 search for a lower electronic state in our DFT code, 4 runs (108 atoms): 125 to 318 s each on 16 vCPUs (AMD EPYC, Intel Xeon).", "screened hybrid single point in our DFT code (108 atoms): 482 s on 16 vCPUs (AMD EPYC).", "screened hybrid single point with a search for a lower electronic state in our DFT code, 4 runs (108 atoms): 33 to 84 s each on one H100.", "rev-vdW-DF2 single point in our DFT code (108 atoms): 51 s on 16 vCPUs (AMD EPYC 9755).", "rev-vdW-DF2 relaxation with a search for a lower electronic state in our DFT code, 4 runs (108 atoms): 95 to 339 s each on 16 vCPUs (Intel Xeon).", "r²SCAN+rVV10 spin–orbit single point in our DFT code (108 atoms): 10 s on one H100.", "r²SCAN+rVV10 spin–orbit single point with a search for a lower electronic state in our DFT code, 4 runs (108 atoms): 17 to 33 s each on one H100."]}